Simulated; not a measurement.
{"formula": "Sr2PdPt", "space_group": "P4/mmm", "property": "relaxed structure and formation energy", "method": {"name": "r²SCAN", "program": "our DFT code", "known_error": "On alloys and other crystals with few anions or none in our tests, it missed measured formation enthalpies by 0.05 eV per atom and volumes by 1.5% on average. Its competing phases and elements may have used any of our builds. Put on one zero, their energies agreed within 0.13 meV per atom in nine of ten, but about one magnetic run in fifty ended in another state."}, "notes": ["A learned potential took the relaxation's first steps, and DFT finished it. No distortion of lower symmetry was looked for, except any that an order of spins or orbitals brings, so the crystal may be unstable against one.", "The values with spin–orbit coupling rest on a further run, with no atom moved. All the others leave it out. In our tests on six compounds, our DFT code and VASP differed by 0.01 eV per atom on average in the coupling's effect on the formation energy.", "The hull is built from a list of measured and predicted phases of these elements, in the same method. Most of those were relaxed by a learned potential and then loosely by DFT, which in a few left the potential's cell as it was.", "In our tests the cohesive energies of 22 transition metals missed by 0.4 eV per atom on average, and a compound carries its elements' errors in proportion.", "The states at the Fermi level are averaged over about 0.1 eV.", "The formation energy is relative to fcc Sr (ferromagnetic in r²SCAN, unlike the real metal; the moments lower that metal by about 8 meV per Sr atom), fcc Pd (ferromagnetic in r²SCAN, unlike the real metal; the moments lower that metal by about 10 meV per Pd atom) and fcc Pt."], "caution": "Some of these results are doubtful; see the notes after them.", "structure": {"cell": {"a": 3.681, "c": 7.368}, "sites": [["Sr", "2g", 0, 0, 0.256], ["Pd", "1c", 0.5, 0.5, 0], ["Pt", "1d", 0.5, 0.5, 0.5]], "relaxed_in": "r²SCAN", "before_relaxation": {"source": "a calculated one from the Alexandria database", "space_group": "P4/mmm", "cell": {"a": 3.711, "c": 7.438}, "sites": [["Sr", "2g", 0, 0, 0.2568], ["Pd", "1c", 0.5, 0.5, 0], ["Pt", "1d", 0.5, 0.5, 0.5]]}}, "values": {"formation_energy_eV_per_atom": -0.672, "energy_above_hull_meV_per_atom": 83, "cohesive_energy_eV_per_atom": 4.02, "band_gap_eV": 0.0, "states_at_fermi_level_per_eV_per_atom": 0.24, "unenhanced_sommerfeld_coefficient_mJ_per_K2_per_mol_of_atoms": 0.56, "density_g_per_cm3": 7.93, "volume_Å3_per_atom": 24.96, "magnetic_order": "none", "formation_energy_with_spin_orbit_eV_per_atom": -0.63, "band_gap_with_spin_orbit_eV": 0.0, "states_at_fermi_level_with_spin_orbit_per_eV_per_atom": 0.26, "dimensions_of_bonding": 3, "is_polar": false, "nearest_neighbours_Å": {"Sr–Pt": 3.16, "Sr–Pd": 3.21}, "neighbours": {"Sr": "4 Pt at 3.16 Å, 4 Pd at 3.21 Å and 6 Sr (1 at 3.60, 4 at 3.68 and 1 at 3.77 Å)", "Pd": "8 Sr at 3.21 Å", "Pt": "8 Sr at 3.16 Å [cube]"}, "shortest_distances_of_other_pairs_Å": {"Pd–Pd": 3.68, "Pt–Pt": 3.68, "Pd–Pt": 3.68}, "lowest_mixture_of_other_formulas": [{"formula": "Sr2Pd3", "space_group": "Cmce", "share_of_atoms": 0.417, "formation_energy_eV_per_atom": -0.644, "structure_is_from": "OQMD"}, {"formula": "Sr3Pt2", "space_group": "R-3", "share_of_atoms": 0.417, "formation_energy_eV_per_atom": -0.808, "structure_is_from": "the Materials Project"}, {"formula": "SrPt", "space_group": "P6_3/mmc", "share_of_atoms": 0.167, "formation_energy_eV_per_atom": -0.902, "structure_is_by_analogy": true}], "energy_above_that_mixture_meV_per_atom": 83}, "notes_on_the_results": {"notes": ["Another structure of this formula, one from Alexandria in space group P2_1/m, lies 76 meV per atom below the crystal. That structure has a formation energy of −0.748 eV per atom and 26.7 Å³ per atom, and is listed with 8 atoms in its primitive cell. On its own mesh of k-points, that structure's gap is zero in r²SCAN.", "No lower state came from starting with parallel spins.", "Its electrons could fill whole bands, but these overlap the next by at least 0.79 eV."]}, "run_times": {"relaxation_and_ground_state": ["The learned potential PET-MAD, first guess at the structure, which DFT may not use (4 atoms): 16 s on 4 vCPUs (AMD EPYC).", "Our DFT code, r²SCAN single point, 4 runs (4 atoms): from 7 s (300 k-points, light settings) to 13 s (300 k-points, spin-polarised, light settings) on 4 vCPUs (Intel Xeon), summing to 38 s.", "Our DFT code, r²SCAN relaxation (4 atoms, 384 k-points, 4 steps): 11 s on 4 vCPUs (Intel Xeon).", "Our DFT code, r²SCAN relaxation (4 atoms, 2,028 k-points, 4 steps): 12 s on 16 vCPUs (Intel Xeon).", "Our DFT code, r²SCAN single point with band energies (4 atoms, 432 k-points, bands at 205 k-points): 17 s on 4 vCPUs (Intel Xeon).", "Our DFT code, r²SCAN single point with density of states (4 atoms, 1,600 k-points): 35 s on 4 vCPUs (Intel Xeon).", "Our DFT code, r²SCAN+SOC single point with density of states (4 atoms, 1,600 k-points): 26 s on 16 vCPUs (Intel Xeon).", "Together these used 18 vCPU-minutes."]}}